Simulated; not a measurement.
{"series": "on bare monoclinic WO₃(001): MCl₄ dissociates at its bond to Cl", "what_changes": "the central atom M", "about": "These values are gathered from the members' own records, and the series may have further members that aren't given here. A pair of members is compared in the methods that have both. The methods disagree on it if two put it in opposite orders, each by more than any stated margin, and it's otherwise too close to tell if one is within that margin. Signs are counted likewise. A percentage is null where the mean size is within the margin. Agreement between methods doesn't show that they're right.", "quantities": [{"quantity": "the barrier from the lowest earlier minimum on the surface to the saddle, in eV", "methods_and_checks": ["Plane-wave PAW DFT on slabs in the DFT code, with no zero-point terms. A learned potential proposed the structures, r²SCAN+rVV10 converged them, and any other method is a single point on those. This sort of step missed our check against measurements. Against 2 measured activation energies of water's and methanol's sticking on Si(001), with zero-point terms added, r²SCAN+rVV10 was off by 0.45 eV on average (123% of their mean size), and too low in each. On the same structures the error was 0.27 eV (74%) in HSE06-D3(BJ), 0.33 eV (92%) in rev-vdW-DF2, 0.15 eV (40%) in RPBE. An apparent activation energy of sticking is only a rough measure of the saddle's energy from the gas. No precursor was checked. RPBE has no dispersion term, so can put a state that dispersion binds, as it does a large adsorbed molecule, far too high. The methods' agreement is therefore also counted without it."], "members": [{"member": "Hf", "note": "Its own record lists a doubt. Its saddle is very loose, or another motion's.", "r²SCAN+rVV10": 0.48, "HSE06-D3(BJ)": 0.69, "rev-vdW-DF2": 0.52, "RPBE": 1.0, "ωB97M-V": 0.44}, {"member": "Ti", "note": "Its own record lists a doubt.", "r²SCAN+rVV10": 0.45, "HSE06-D3(BJ)": 0.54, "rev-vdW-DF2": 0.41, "RPBE": 0.38, "ωB97M-V": 0.47}], "agreement": {"margin": 0.03, "all methods but RPBE": {"on_each_member's_sign": {"agree": 2, "disagree": 0}, "on_each_pair's_order": {"agree": 0, "disagree": 0, "too_close_to_tell": 1}}, "all methods": {"on_each_member's_sign": {"agree": 2, "disagree": 0}, "on_each_pair's_order": {"agree": 0, "disagree": 0, "too_close_to_tell": 1}}, "HSE06-D3(BJ) against r²SCAN+rVV10": {"on_each_member's_sign": {"agree": 2, "disagree": 0}, "on_each_pair's_order": {"agree": 0, "disagree": 0, "too_close_to_tell": 1}, "mean_difference": 0.15, "mean_absolute_difference_as_percent_of_the_mean_size": 32.3, "mean_absolute_difference_in_changes_between_members_as_percent_of_their_mean_size": null}, "rev-vdW-DF2 against r²SCAN+rVV10": {"on_each_member's_sign": {"agree": 2, "disagree": 0}, "on_each_pair's_order": {"agree": 0, "disagree": 0, "too_close_to_tell": 1}, "mean_difference": 0.0, "mean_absolute_difference_as_percent_of_the_mean_size": 8.6, "mean_absolute_difference_in_changes_between_members_as_percent_of_their_mean_size": null}, "ωB97M-V against r²SCAN+rVV10": {"on_each_member's_sign": {"agree": 2, "disagree": 0}, "on_each_pair's_order": {"agree": 0, "disagree": 0, "too_close_to_tell": 1}, "mean_difference": -0.01, "mean_absolute_difference_as_percent_of_the_mean_size": 6.5, "mean_absolute_difference_in_changes_between_members_as_percent_of_their_mean_size": null}, "RPBE against r²SCAN+rVV10": {"on_each_member's_sign": {"agree": 2, "disagree": 0}, "on_each_pair's_order": {"agree": 0, "disagree": 0, "too_close_to_tell": 1}, "mean_difference": 0.225, "mean_absolute_difference_as_percent_of_the_mean_size": 63.4, "mean_absolute_difference_in_changes_between_members_as_percent_of_their_mean_size": null}}}, {"quantity": "the largest rise on the whole way from the reactants to the products, any desorption included, in eV", "methods_and_checks": ["Plane-wave PAW DFT on slabs in the DFT code, with no zero-point terms. A learned potential proposed the structures, r²SCAN+rVV10 converged them, and any other method is a single point on those. This sort of step missed our check against measurements. Against 2 measured activation energies of water's and methanol's sticking on Si(001), with zero-point terms added, r²SCAN+rVV10 was off by 0.45 eV on average (123% of their mean size), and too low in each. On the same structures the error was 0.27 eV (74%) in HSE06-D3(BJ), 0.33 eV (92%) in rev-vdW-DF2, 0.15 eV (40%) in RPBE. An apparent activation energy of sticking is only a rough measure of the saddle's energy from the gas. No precursor was checked. RPBE has no dispersion term, so can put a state that dispersion binds, as it does a large adsorbed molecule, far too high. The methods' agreement is therefore also counted without it."], "members": [{"member": "Hf", "note": "Its own record lists a doubt. Its saddle is very loose, or another motion's.", "r²SCAN+rVV10": 0.48, "HSE06-D3(BJ)": 0.69, "rev-vdW-DF2": 0.52, "RPBE": 1.23, "ωB97M-V": 0.44}, {"member": "Ti", "note": "Its own record lists a doubt.", "r²SCAN+rVV10": 0.45, "HSE06-D3(BJ)": 0.54, "rev-vdW-DF2": 0.41, "RPBE": 1.02, "ωB97M-V": 0.47}], "agreement": {"margin": 0.03, "all methods but RPBE": {"on_each_member's_sign": {"agree": 2, "disagree": 0}, "on_each_pair's_order": {"agree": 0, "disagree": 0, "too_close_to_tell": 1}}, "all methods": {"on_each_member's_sign": {"agree": 2, "disagree": 0}, "on_each_pair's_order": {"agree": 0, "disagree": 0, "too_close_to_tell": 1}}, "HSE06-D3(BJ) against r²SCAN+rVV10": {"on_each_member's_sign": {"agree": 2, "disagree": 0}, "on_each_pair's_order": {"agree": 0, "disagree": 0, "too_close_to_tell": 1}, "mean_difference": 0.15, "mean_absolute_difference_as_percent_of_the_mean_size": 32.3, "mean_absolute_difference_in_changes_between_members_as_percent_of_their_mean_size": null}, "rev-vdW-DF2 against r²SCAN+rVV10": {"on_each_member's_sign": {"agree": 2, "disagree": 0}, "on_each_pair's_order": {"agree": 0, "disagree": 0, "too_close_to_tell": 1}, "mean_difference": 0.0, "mean_absolute_difference_as_percent_of_the_mean_size": 8.6, "mean_absolute_difference_in_changes_between_members_as_percent_of_their_mean_size": null}, "ωB97M-V against r²SCAN+rVV10": {"on_each_member's_sign": {"agree": 2, "disagree": 0}, "on_each_pair's_order": {"agree": 0, "disagree": 0, "too_close_to_tell": 1}, "mean_difference": -0.01, "mean_absolute_difference_as_percent_of_the_mean_size": 6.5, "mean_absolute_difference_in_changes_between_members_as_percent_of_their_mean_size": null}, "RPBE against r²SCAN+rVV10": {"on_each_member's_sign": {"agree": 2, "disagree": 0}, "on_each_pair's_order": {"agree": 0, "disagree": 0, "too_close_to_tell": 1}, "mean_difference": 0.66, "mean_absolute_difference_as_percent_of_the_mean_size": 141.9, "mean_absolute_difference_in_changes_between_members_as_percent_of_their_mean_size": null}}}, {"quantity": "the saddle's energy from the gas, in eV", "methods_and_checks": ["Plane-wave PAW DFT on slabs in the DFT code, with no zero-point terms. A learned potential proposed the structures, r²SCAN+rVV10 converged them, and any other method is a single point on those. This sort of step missed our check against measurements. Against 2 measured activation energies of water's and methanol's sticking on Si(001), with zero-point terms added, r²SCAN+rVV10 was off by 0.45 eV on average (123% of their mean size), and too low in each. On the same structures the error was 0.27 eV (74%) in HSE06-D3(BJ), 0.33 eV (92%) in rev-vdW-DF2, 0.15 eV (40%) in RPBE. An apparent activation energy of sticking is only a rough measure of the saddle's energy from the gas. No precursor was checked. RPBE has no dispersion term, so can put a state that dispersion binds, as it does a large adsorbed molecule, far too high. The methods' agreement is therefore also counted without it."], "members": [{"member": "Hf", "note": "Its own record lists a doubt. Its saddle is very loose, or another motion's.", "r²SCAN+rVV10": -1.08, "HSE06-D3(BJ)": -0.81, "rev-vdW-DF2": -0.7, "RPBE": 1.23, "ωB97M-V": -1.09}, {"member": "Ti", "note": "Its own record lists a doubt.", "r²SCAN+rVV10": -0.68, "HSE06-D3(BJ)": -0.54, "rev-vdW-DF2": -0.42, "RPBE": 0.97, "ωB97M-V": -0.57}], "agreement": {"margin": 0.03, "all methods but RPBE": {"on_each_member's_sign": {"agree": 2, "disagree": 0}, "on_each_pair's_order": {"agree": 1, "disagree": 0}}, "all methods": {"on_each_member's_sign": {"agree": 0, "disagree": 2}, "on_each_pair's_order": {"agree": 0, "disagree": 1}}, "HSE06-D3(BJ) against r²SCAN+rVV10": {"on_each_member's_sign": {"agree": 2, "disagree": 0}, "on_each_pair's_order": {"agree": 1, "disagree": 0}, "mean_difference": 0.205, "mean_absolute_difference_as_percent_of_the_mean_size": 23.3, "mean_absolute_difference_in_changes_between_members_as_percent_of_their_mean_size": 32.5}, "rev-vdW-DF2 against r²SCAN+rVV10": {"on_each_member's_sign": {"agree": 2, "disagree": 0}, "on_each_pair's_order": {"agree": 1, "disagree": 0}, "mean_difference": 0.32, "mean_absolute_difference_as_percent_of_the_mean_size": 36.4, "mean_absolute_difference_in_changes_between_members_as_percent_of_their_mean_size": 30.0}, "ωB97M-V against r²SCAN+rVV10": {"on_each_member's_sign": {"agree": 2, "disagree": 0}, "on_each_pair's_order": {"agree": 1, "disagree": 0}, "mean_difference": 0.05, "mean_absolute_difference_as_percent_of_the_mean_size": 6.8, "mean_absolute_difference_in_changes_between_members_as_percent_of_their_mean_size": 30.0}, "RPBE against r²SCAN+rVV10": {"on_each_member's_sign": {"agree": 0, "disagree": 2}, "on_each_pair's_order": {"agree": 0, "disagree": 1}, "mean_difference": 1.98, "mean_absolute_difference_as_percent_of_the_mean_size": 225.0, "mean_absolute_difference_in_changes_between_members_as_percent_of_their_mean_size": 165.0}}}, {"quantity": "the adsorption energy, in eV", "methods_and_checks": ["Plane-wave PAW DFT on slabs in the DFT code, with no zero-point terms. A learned potential proposed the structures, r²SCAN+rVV10 converged them, and any other method is a single point on those. This sort of step missed our check against measurements. Against 2 measured activation energies of water's and methanol's sticking on Si(001), with zero-point terms added, r²SCAN+rVV10 was off by 0.45 eV on average (123% of their mean size), and too low in each. On the same structures the error was 0.27 eV (74%) in HSE06-D3(BJ), 0.33 eV (92%) in rev-vdW-DF2, 0.15 eV (40%) in RPBE. An apparent activation energy of sticking is only a rough measure of the saddle's energy from the gas. No precursor was checked. RPBE has no dispersion term, so can put a state that dispersion binds, as it does a large adsorbed molecule, far too high. The methods' agreement is therefore also counted without it."], "members": [{"member": "Hf", "note": "Its own record lists a doubt.", "r²SCAN+rVV10": -1.56, "HSE06-D3(BJ)": -1.5, "rev-vdW-DF2": -1.22, "RPBE": 0.24, "ωB97M-V": -1.53}, {"member": "Ti", "note": "Its own record lists a doubt.", "r²SCAN+rVV10": -1.13, "HSE06-D3(BJ)": -1.08, "rev-vdW-DF2": -0.83, "RPBE": 0.59, "ωB97M-V": -1.05}], "agreement": {"margin": 0.03, "all methods but RPBE": {"on_each_member's_sign": {"agree": 2, "disagree": 0}, "on_each_pair's_order": {"agree": 1, "disagree": 0}}, "all methods": {"on_each_member's_sign": {"agree": 0, "disagree": 2}, "on_each_pair's_order": {"agree": 1, "disagree": 0}}, "HSE06-D3(BJ) against r²SCAN+rVV10": {"on_each_member's_sign": {"agree": 2, "disagree": 0}, "on_each_pair's_order": {"agree": 1, "disagree": 0}, "mean_difference": 0.055, "mean_absolute_difference_as_percent_of_the_mean_size": 4.1, "mean_absolute_difference_in_changes_between_members_as_percent_of_their_mean_size": 2.3}, "rev-vdW-DF2 against r²SCAN+rVV10": {"on_each_member's_sign": {"agree": 2, "disagree": 0}, "on_each_pair's_order": {"agree": 1, "disagree": 0}, "mean_difference": 0.32, "mean_absolute_difference_as_percent_of_the_mean_size": 23.8, "mean_absolute_difference_in_changes_between_members_as_percent_of_their_mean_size": 9.3}, "ωB97M-V against r²SCAN+rVV10": {"on_each_member's_sign": {"agree": 2, "disagree": 0}, "on_each_pair's_order": {"agree": 1, "disagree": 0}, "mean_difference": 0.055, "mean_absolute_difference_as_percent_of_the_mean_size": 4.1, "mean_absolute_difference_in_changes_between_members_as_percent_of_their_mean_size": 11.6}, "RPBE against r²SCAN+rVV10": {"on_each_member's_sign": {"agree": 0, "disagree": 2}, "on_each_pair's_order": {"agree": 1, "disagree": 0}, "mean_difference": 1.76, "mean_absolute_difference_as_percent_of_the_mean_size": 130.9, "mean_absolute_difference_in_changes_between_members_as_percent_of_their_mean_size": 18.6}}}, {"quantity": "the reaction energy, in eV", "methods_and_checks": ["Plane-wave PAW DFT on slabs in the DFT code, with no zero-point terms. A learned potential proposed the structures, r²SCAN+rVV10 converged them, and any other method is a single point on those. This sort of step missed our check against measurements. Against 2 measured activation energies of water's and methanol's sticking on Si(001), with zero-point terms added, r²SCAN+rVV10 was off by 0.45 eV on average (123% of their mean size), and too low in each. On the same structures the error was 0.27 eV (74%) in HSE06-D3(BJ), 0.33 eV (92%) in rev-vdW-DF2, 0.15 eV (40%) in RPBE. An apparent activation energy of sticking is only a rough measure of the saddle's energy from the gas. No precursor was checked. RPBE has no dispersion term, so can put a state that dispersion binds, as it does a large adsorbed molecule, far too high. The methods' agreement is therefore also counted without it."], "members": [{"member": "Hf", "note": "Its own record lists a doubt.", "r²SCAN+rVV10": -1.23, "HSE06-D3(BJ)": -0.87, "rev-vdW-DF2": -0.8, "RPBE": 1.21, "ωB97M-V": -1.27}, {"member": "Ti", "note": "Its own record lists a doubt. In HSE06-D3(BJ) and RPBE another of its products lies lower.", "r²SCAN+rVV10": -0.93, "HSE06-D3(BJ)": -0.56, "rev-vdW-DF2": -0.51, "RPBE": 1.47, "ωB97M-V": -0.91}], "agreement": {"margin": 0.03, "all methods but RPBE": {"on_each_member's_sign": {"agree": 2, "disagree": 0}, "on_each_pair's_order": {"agree": 1, "disagree": 0}}, "all methods": {"on_each_member's_sign": {"agree": 0, "disagree": 2}, "on_each_pair's_order": {"agree": 1, "disagree": 0}}, "HSE06-D3(BJ) against r²SCAN+rVV10": {"on_each_member's_sign": {"agree": 2, "disagree": 0}, "on_each_pair's_order": {"agree": 1, "disagree": 0}, "mean_difference": 0.365, "mean_absolute_difference_as_percent_of_the_mean_size": 33.8, "mean_absolute_difference_in_changes_between_members_as_percent_of_their_mean_size": 3.3}, "rev-vdW-DF2 against r²SCAN+rVV10": {"on_each_member's_sign": {"agree": 2, "disagree": 0}, "on_each_pair's_order": {"agree": 1, "disagree": 0}, "mean_difference": 0.425, "mean_absolute_difference_as_percent_of_the_mean_size": 39.4, "mean_absolute_difference_in_changes_between_members_as_percent_of_their_mean_size": 3.3}, "ωB97M-V against r²SCAN+rVV10": {"on_each_member's_sign": {"agree": 2, "disagree": 0}, "on_each_pair's_order": {"agree": 1, "disagree": 0}, "mean_difference": -0.01, "mean_absolute_difference_as_percent_of_the_mean_size": 2.8, "mean_absolute_difference_in_changes_between_members_as_percent_of_their_mean_size": 20.0}, "RPBE against r²SCAN+rVV10": {"on_each_member's_sign": {"agree": 0, "disagree": 2}, "on_each_pair's_order": {"agree": 1, "disagree": 0}, "mean_difference": 2.42, "mean_absolute_difference_as_percent_of_the_mean_size": 224.1, "mean_absolute_difference_in_changes_between_members_as_percent_of_their_mean_size": 13.3}}}]}